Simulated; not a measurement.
{"formula": "Tl3Ni2CoF9", "space_group": "P-3m1", "property": "band gap", "method": {"name": "HSE06, without phonons or spin–orbit coupling, but for the values that name the coupling", "program": "dft", "known_error": "In our tests on 44 magnetic insulators of 3d metals, HSE06 missed the measured gap, mostly an edge of absorption, by 0.7 eV on average, and was usually too wide."}, "notes": ["Whether the gap is direct is judged in the zone of the magnetic cell, which is twice as large as the crystal's primitive cell and folds its bands.", "Excitations within a partly filled d shell can absorb light far below this gap.", "That is with the moments along c, and is only an estimate, since a magnet's band edges may be other states in the two methods.", "The remaining notes are on the crystal's structure and ground state.", "r²SCAN+U can choose the wrong magnetic order, or give one to a crystal that really has none."], "caution": "Some of these results are doubtful; see the notes after them.", "structure": {"cell": {"a": 5.805, "c": 7.102}, "sites": [["Tl", "1a", 0, 0, 0], ["Tl", "2d", "1/3", "2/3", 0.3325], ["Ni", "2d", "1/3", "2/3", 0.8344], ["Co", "1b", 0, 0, 0.5], ["F", "3e", 0.5, 0, 0], ["F", "6i", 0.1684, 0.8316, 0.6678]], "relaxed_in": "r²SCAN+U (U = 2.4 eV on Ni and 2.3 eV on Co)", "starting_structure": "a calculated one from the Alexandria database"}, "values": {"band_gap_eV": 4.54, "gap_type": "direct", "least_direct_gap_eV": 4.54, "band_gap_with_spin_orbit_eV": 4.48, "sizes_of_the_largest_moments_within_atomic_spheres_μB": {"Co": 2.66, "Ni": 1.76}}, "ground_state": {"method": "r²SCAN+U", "program": "dft", "energy_above_hull_meV_per_atom": 0, "band_gap_eV": 3.66, "band_gap_with_spin_orbit_eV": 3.6, "magnetic_order": "antiferromagnetic"}, "notes_on_the_results": {"notes": ["Those differ slightly, which adds to the error of any difference between the runs, and can by itself fail a check.", "HSE06's state is the lower of two that were found with the d or f orbitals filled differently, by 43 meV per atom.", "The gap with spin–orbit coupling is HSE06's, less the 0.06 eV that the coupling takes from the gap in r²SCAN+U on this structure."]}, "run_times": {"this_property": ["HSE06 single point with band energies (30 atoms, 36 k-points, bands at 3 k-points, spin-polarised): 5.4 min on 32 vCPUs (AMD EPYC).", "PBEsol+U single point (30 atoms, 9 k-points, spin-polarised): 8 s on 4 vCPUs (AMD EPYC).", "PBEsol+U search for the lowest filling of the orbitals (30 atoms, 9 k-points, spin-polarised, light settings): 2.4 min on 4 vCPUs (AMD EPYC).", "PBEsol+U single point, 5 runs (30 atoms, 9 k-points, spin-polarised): 6 to 8 s each on 4 vCPUs (AMD EPYC), summing to 35 s.", "HSE06 single point with band energies (30 atoms, 36 k-points, bands at 3 k-points, spin-polarised): 89 s on 32 vCPUs (AMD EPYC).", "Together these used 3.9 vCPU-hours."]}}